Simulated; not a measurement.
{"fragment": "O", "formula": "O", "covered_by": "Si*, 24 in the cell, or 15.7 a nm²", "face": "TaSi₂(10-12)", "about": "Part of a network of reactions for the thermal atomic layer deposition of TaSi2 on itself. The slab was cut from the crystal at rev-vdW-DF2's lattice (a = 4.800, c = 6.586 Å), and is 7.6 Å thick, with its lowest 52% of atoms held and Si outermost. In rev-vdW-DF2 it had the lowest surface energy of 24 endings of 6 low-index faces that aren't polar, each in its smallest cell, at chemical potentials midway between those of the film's equilibria with its two neighbouring solids. In rev-vdW-DF2's tests of this slab with Cl, CO and an adatom, a finer k-mesh than the energies' moved an energy of adsorption by up to 0.009 eV (0.6%), a wider cell (where the site was the same) by 0.01 eV (0.7%), and more held layers by 0.06 eV (3.8%), where the percentages are of those energies' mean size.", "method": "Plane-wave PAW DFT in our DFT code. rev-vdW-DF2 made the structures and vibrations, from starts that learned potentials proposed, and r²SCAN+rVV10, optB88-vdW and RPBE are single points on those structures. optB88-vdW is close kin to rev-vdW-DF2, so their agreement shows little. RPBE has no dispersion, so it binds large fragments too weakly, to the slab and to each other. A star marks what is adsorbed. Energies are electronic, with no zero-point energy unless they say so. PET-MAD ran with D3 dispersion. The slab is Ta27Si60, with its lowest 45 atoms held, in a cell of 1.53 nm² by 25 Å, with a dipole correction. Its k-mesh is 2×2 shifted for structures and 3×3 shifted for energies, which are extrapolated from a Gaussian smearing of 0.2 eV. Each energy had a search for lower electronic states. rev-vdW-DF2's also tested for a magnet, and the other methods have spin only where it found one. In a bond or a structure the slab's atoms are marked (s) and the layer's (l), and z is from the slab's highest atom under the layer alone. Atoms count as bonded within 1.22 times the sum of their covalent radii plus 0.1 Å, and hollows of different stacking aren't told apart. Wavenumbers are with the slab held still, so by the reduced mass the stretch of a bond to one of its atoms is too low, by up to about half where that atom is much the lighter. The layer is held still too, so the stretch of a heavy atom's bond to one of its light atoms can be several times too low. The layer serves as the surface. Its atoms stay near their places in the lowest arrangement found in which all touch the slab, and none of the slab's moves by over about 1.8 Å. Each energy is taken against that layer alone. Whatever the equation names is added to the whole layer. Whether such a layer would form, or last at a process's temperature, isn't tested here.", "the_layer_alone_in_rev-vdW-DF2": {"copies_by_their_bonds": {"Si to 1 Si": 7, "Si to 1 Si and 1 Ta": 4, "Si to 2 Si and 1 Ta": 4, "Si to 3 Si and 1 Ta": 3, "no bond to the slab": 2, "Si to 1 Si and 2 Ta": 2, "Si to 3 Si and 2 Ta": 1, "Si to 2 Si and 2 Ta": 1}, "contacts_of_bonding_length_between_copies": {"Si–Si": 36}, "it_rebuilds_the_face": "It moves atoms of the slab by up to about 1.6 Å."}, "known_errors": ["Against 9 binding energies of H, O and small molecules on Ru, Rh and Ir, derived from measurements, the mean absolute error was 0.33 eV (29% of the mean size) in rev-vdW-DF2, 0.49 (43%) in r²SCAN+rVV10, 0.33 (29%) in optB88-vdW and 0.29 (25%) in RPBE. In rev-vdW-DF2, all of them were too strong. RPBE's error is mostly that of NH₃ and two alkanes, which it binds too weakly or not at all. In rev-vdW-DF2, 7 differences between them of over 0.2 eV (0.61 on average) were 25% off, and 100% had the right sign. So rev-vdW-DF2 missed our pass mark (0.2 eV and 25%, with differences under 50% off and 85% right in sign). Trends between faces are barely tested. No measured case had a halogen, a precursor or a large ligand, or was on Mo or a compound.", "That check is of clean faces. Among spectators only two values were checked, water's binding among O on Ru and CO's barrier to burning among O on Rh (with 0.44 of a layer, against the measured 0.5), and the mean absolute error was 0.18 eV (20% of the mean size) in rev-vdW-DF2, 0.33 (37%) in r²SCAN+rVV10, 0.18 (21%) in optB88-vdW and 0.27 (30%) in RPBE. These are too few for a pass.", "A lower arrangement may exist. A fragment that is no step's reactant has seldom had such a start.", "Of 161 random states and tops on covered faces, a search twice as long from another seed found one lower by over 0.1 eV for 29 (18%), by 1.12 eV at most, and only a higher one for 25. It found one for 1 of the 2 that had none.", "In 14 random cases with no spin in the narrower cells, VASP's r²SCAN+rVV10 gave the saddles' heights over their two ends within 0.008 eV of this program's on average (1.0% of their mean size), and 0.04 eV at worst."], "search": "The learned potential PET-MAD relaxed 32 starts. Another learned potential relaxed the lowest again, with more starts. DFT relaxed 5 of the proposed structures.", "reaction": "H2O(g) → O* + H2(g)", "its_energy_eV": {"covered": {"rev-vdW-DF2": -1.53, "r²SCAN+rVV10": -1.71, "optB88-vdW": -1.67, "RPBE": -1.17, "range": "0.54 eV, 36% of their mean size (0.18 eV without RPBE)", "signs": "agree"}, "clean": {"rev-vdW-DF2": -1.49, "r²SCAN+rVV10": -1.51, "optB88-vdW": -1.65, "RPBE": -1.01}}, "rise_from_the_clean_face_eV": {"rev-vdW-DF2": -0.04, "r²SCAN+rVV10": -0.2, "optB88-vdW": -0.01, "RPBE": -0.16, "range": "0.19 eV, 185% of their mean size (0.19 eV without RPBE)", "signs": "too near zero to tell"}, "in_rev-vdW-DF2": {"bonded": "O to 2 Si", "bonded_on_the_clean_face": "O to 1 Si and 2 Ta", "bonds_to_the_slab_Å": {"O1–Si(l)": [1.67, 1.7]}, "bader_charge_e": -1.62, "work_function_eV": {"the_layer_alone": 4.69, "with_it": 4.75}, "wavenumbers_cm-1": "214 489 675", "structure_Å": "O1 0.00 0.00 2.39; Si(l) -0.57 1.18 1.31; Si(l) 0.44 -1.47 1.75"}, "doubts": ["Some of these results are doubtful; see the notes after them."], "notes_on_the_results": {"doubts": ["O* moves an atom of the slab or the layer by 1.36 Å, so it doesn't simply lie on the face as that was cut.", "O* on the clean face moves an atom of the slab by 0.77 Å, so it doesn't simply lie on the face as that was cut.", "The layer itself may not last. In rev-vdW-DF2 a structure of it in which a copy rose out of contact with the slab lay 0.34 eV lower, and was set aside."]}, "run_times": ["a search for a fragment's layers with the learned potential PET-MAD (120 atoms): 3,167 s on 16 vCPUs (AMD EPYC).", "anneals by molecular dynamics, and relaxations with a learned potential, and not DFT (111 atoms): 125 s on one shared H100.", "relaxations with a learned potential, and not DFT, 2 runs (111 to 112 atoms): 2 to 6 s each on one shared H100.", "rev-vdW-DF2 relaxation of a slab in our DFT code, 10 runs (111 to 112 atoms): 98 to 318 s each on 16 vCPUs (AMD EPYC, Intel Xeon).", "rev-vdW-DF2 single point on a slab in our DFT code, with a search for lower electronic states, 4 runs (111 to 112 atoms): 102 to 679 s each on 16 vCPUs (AMD EPYC, Intel Xeon).", "a search for a fragment's poses with the learned potential PET-MAD (112 atoms): 174 s on 16 vCPUs (Intel Xeon).", "r²SCAN+rVV10 single point on a slab in our DFT code, with a search for lower electronic states, 2 runs (111 to 112 atoms): 198 to 313 s each on 16 vCPUs (AMD EPYC, Intel Xeon).", "optB88-vdW single point on a slab in our DFT code, with a search for lower electronic states, 2 runs (111 to 112 atoms): 68 to 78 s each on 16 vCPUs (AMD EPYC).", "RPBE single point on a slab in our DFT code, with a search for lower electronic states, 2 runs (111 to 112 atoms): 78 to 93 s each on 16 vCPUs (Intel Xeon).", "rev-vdW-DF2 force constants of an adsorbate by finite differences in our DFT code (112 atoms): 395 s on 16 vCPUs (Intel Xeon)."]}